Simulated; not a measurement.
{"formula": "Rb5NbS4F2", "space_group": "Amm2", "property": "Bader charges", "method": {"name": "r²SCAN+rVV10, with Bader's analysis of the density", "program": "our DFT code", "known_error": "In our tests on over 100 crystals, our DFT code's and VASP's mean charges of an element differed by 0.01 e in the median, and by about 0.3 e at most, in perchlorates, where our DFT code's match a calculation with all the electrons."}, "notes": ["A Bader charge is not an oxidation state: in a salt it's usually smaller, and in an alloy it also counts how the atoms share the space.", "Our own script averages the atoms' charges, and gives any maximum of the density on a bond between two like atoms of a non-metal or metalloid to those atoms.", "The remaining notes are on the crystal's structure and ground state.", "The gap in r²SCAN+rVV10 is typically 20 to 30% too narrow, by our tests."], "structure": {"cell": {"a": 8.477, "b": 12.15, "c": 7.317}, "sites": [["Rb", "2a", 0, 0, 0], ["Rb", "8f", 0.225, 0.2041, 0.393], ["Nb", "2b", 0.5, 0, 0.883], ["S", "4c", 0.2788, 0, 0.7035], ["S", "4e", 0.5, 0.1482, 0.0732], ["F", "4d", 0, 0.2053, 0.1265]], "relaxed_in": "r²SCAN+rVV10", "starting_structure": "a calculated one from the Alexandria database"}, "values": {"mean_charges_e": {"Rb": 0.85, "Nb": 1.96, "S": -1.11, "F": -0.88}, "mean_basin_volumes_Å3": {"Rb": 28.4, "Nb": 14.7, "S": 40.3, "F": 19.3}}, "ground_state": {"method": "r²SCAN+rVV10", "program": "our DFT code", "energy_above_hull_meV_per_atom": 67, "magnetic_order": "none"}, "notes_on_the_results": {"notes": ["The basins leave out 5% of the cell, where the density is under 0.001 electrons per bohr³."]}, "run_times": {"this_property": ["Our DFT code, r²SCAN+rVV10 single point with Bader charges (12 atoms, 90 k-points): 54 s on 4 vCPUs (Intel Xeon)."]}}